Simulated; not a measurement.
{"formula": "InGaTeSe", "space_group": "P3m1", "property": "band gap", "method": {"name": "HSE06, without phonons or spin–orbit coupling, but for the values that name the coupling", "program": "dft", "known_error": "In our tests on 27 semiconductors to which it gave under 1 eV, HSE06 missed the measured gap by 0.2 eV on average."}, "notes": ["HSE06's band edges were sought on its k-mesh, at points where the ground state's bands lie at or near their edges, and where its own levels pointed to a narrower gap. So a place that symmetry doesn't fix is usually taken from those bands, and is only rough.", "The change that spin–orbit coupling makes to the gap is from HSE06 made self-consistent with it.", "In our tests on 16 gaps under 4 eV, HSE06 with the coupling was 0.2 eV narrower than measured on average, and it can be 1 eV narrower in an ionic crystal.", "Coordinates of k are in the reciprocal axes of the conventional cell."], "structure": {"cell": {"a": 4.052, "c": 8.402}, "sites": [["In", "1a", 0, 0, 0], ["Ga", "1a", 0, 0, 0.3099], ["Te", "1b", "1/3", "2/3", 0.8202], ["Se", "1c", "2/3", "1/3", 0.4328]], "relaxed_in": "r²SCAN+rVV10", "starting_structure": "a calculated one from the Alexandria database"}, "values": {"band_gap_eV": 0.54, "gap_type": "indirect, but nearly direct", "valence_top_at": "near k = (0.03, 0.05, 0.5)", "conduction_bottom_at": "A", "least_direct_gap_eV": 0.56, "least_direct_gap_at": "A", "band_gap_with_spin_orbit_eV": 0.43, "gap_type_with_spin_orbit": "indirect", "least_direct_gap_with_spin_orbit_eV": 0.47}, "ground_state": {"method": "r²SCAN+rVV10", "program": "dft", "energy_above_hull_meV_per_atom": 97, "band_gap_eV": 0.3, "band_gap_with_spin_orbit_eV": 0.23, "magnetic_order": "none"}, "notes_on_the_results": {"notes": ["At their nearest, the two edges' k-points lie 0.12 Å⁻¹ apart.", "The coupling changes the ground state's gap by at most a third, and on average narrows its direct gaps by under a third of the least one, so the bands are taken not to be inverted by it."]}, "run_times": {"this_property": ["HSE06 single point with band energies (4 atoms, 196 k-points, bands at 2 k-points): 27 s on 16 vCPUs (AMD EPYC).", "HSE06+SOC single point with band energies, 4 runs (4 atoms, 196 k-points): from 3.4 min (bands at 3 k-points) to 4.9 min (bands at 14 k-points) on 16 vCPUs (AMD EPYC), summing to 16 min.", "Together these used 4.5 vCPU-hours."]}}